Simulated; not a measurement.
{"formula": "NiCl2", "space_group": "R-3m", "property": "relaxed structure and ground state", "method": {"name": "revPBE+D3", "program": "dft", "in_general": "The crystal is relaxed with density functional theory in a plane-wave PAW code, using revPBE+D3, with spin. That is revPBE, a GGA functional, with the D3(BJ) correction for dispersion forces. DFT starts from a learned potential's guess (PET-MAD or PET-OMat) where that lies near the starting structure, and from the starting structure too where the guess goes far. A few collinear magnetic orders are tried wherever a moment survives, and the relaxation keeps the starting symmetry unless such an order lowers it. All this is at 0 K, for perfectly ordered crystals, without zero-point energy, spin–orbit coupling or a Hubbard U."}, "caution": "Some of these results are doubtful; see the notes after them.", "values": {"volume_Å3_per_atom": 19.23, "density_g_per_cm3": 3.73, "formation_energy_eV_per_atom": -0.724, "band_gap_eV": 1.28, "least_direct_gap_eV": 1.47, "magnetic_order": "antiferromagnetic", "net_spin_moment_μB_per_formula_unit": 0.0, "largest_atomic_spin_moment_μB": 1.48}, "structure": {"cell": {"a": 3.449, "c": 16.798}, "sites": [["Ni", "3a", 0, 0, 0], ["Cl", "6c", 0, 0, 0.2548]], "relaxed_in": "revPBE+D3", "starting_structure": "a measured one from the Crystallography Open Database", "before_relaxation": {"space_group": "R-3m", "cell": {"a": 3.483, "c": 17.4}, "sites": [["Ni", "3a", 0, 0, 0], ["Cl", "6c", 0, 0, 0.2551]]}}, "measured": ["Measured at an unlisted temperature: a = 3.483 Å and c = 17.400 Å (Ferrari et al., Acta Crystallographica 16, 846, 1963; COD 2310380). The relaxed volume is 5.3% smaller. In the measured cell, the relaxed fractional coordinates put every atom within 0.01 Å of its measured place."], "notes_on_the_results": {"notes": ["Relaxed NiCl₂: space group R-3m, 3 atoms in the primitive cell, 19.23 Å³ per atom, 3.73 g/cm³", "Neighbours: Ni has 6 Cl at 2.39 Å [NiCl₆ octahedron]. Cl has 3 Ni at 2.39 Å. The shortest Ni–Ni distance is 3.45 Å.", "The strongest bonds, judged by their lengths, form layers, and the shortest contact between those is Cl–Cl at 3.57 Å.", "Formation energy: −0.724 eV per atom, from ferromagnetic fcc Ni (space group Fm-3m) and Cl₂ molecules.", "D3's coefficients for Ni aren't steady in this crystal. As its lengths go from 85% to 102%, their change moves D3's energy by 19.7 meV per atom, by the program s-dftd3. In our tests of HSE06+D3, crystals in which it moved by over 8 meV per atom typically came out 2% larger in volume than in r²SCAN+rVV10, and others 3% smaller. So this cell and its energy may be false.", "Magnetism: antiferromagnetic, with no net moment. Spins are parallel out to 3.45 Å, and opposed in all of the Ni–Ni pairs at 5.94 Å and in none at 5.97 Å. The spins form alternating (001) layers, 5.6 Å apart. The moments within atomic spheres, whose radii are about 0.4 of each atom's shortest bond and so grow with it, are Ni ±1.48, Cl ±0.20 μB.", "This is the lowest state found from eight collinear starts. On the structure relaxed from parallel spins, rougher runs with fewer k-points give the states these energies in meV per Ni, by the share of Ni–Ni pairs that are opposed: this order (none at 3.45 Å and half at 5.97 Å), −5.9; parallel, 0; 1/3 at 3.45 Å and 3/4 at 5.97 Å, +3.5; 2/3 at 3.45 Å and 1/3 at 5.97 Å, +16.1. With each relaxed and with the full k-points, this state lies 6.0 meV per Ni below parallel spins. The list leaves out further states, from +18.2 up.", "Band gap (revPBE+D3): 1.28 eV, indirect. The least direct gap is 1.47 eV. That is in the zone of the magnetic cell, which is twice as large as the crystal's primitive cell and folds its bands."], "on_the_method": {"caveats": ["D3's coefficients for Ni aren't steady in this crystal. As its lengths go from 85% to 102%, their change moves D3's energy by 19.7 meV per atom, by the program s-dftd3. In our tests of HSE06+D3, crystals in which it moved by over 8 meV per atom typically came out 2% larger in volume than in r²SCAN+rVV10, and others 3% smaller. So this cell and its energy may be false.", "D3's coefficients change steeply with this crystal's size, which may have given it a false cell, energy, modulus or magnetic order."]}}, "run_times": {"this_calculation": ["revPBE+D3 single point, 11 runs: from 1 s (3 atoms, 108 k-points, light settings) to 6 s (12 atoms, 64 k-points, spin-polarised, light settings) on 4 vCPUs (AMD EPYC), summing to 29 s.", "revPBE+D3 relaxation, 4 runs (spin-polarised): from 4 s (3 atoms, 196 k-points, 2 steps) to 29 s (6 atoms, 432 k-points, 6 steps) on 4 vCPUs (AMD EPYC), summing to 53 s.", "revPBE+D3 single point with band energies, 3 runs (6 atoms, 432 k-points, spin-polarised): from 9 s (bands at 26 k-points) to 13 s (bands at 61 k-points) on 4 vCPUs (AMD EPYC), summing to 32 s.", "s-dftd3, D3 dispersion energies at several volumes (3 atoms): 1 s on 4 vCPUs (AMD EPYC).", "Together these used 7.7 vCPU-minutes."]}}